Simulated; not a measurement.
{"formula": "Ta2NbMn3", "space_group": "P4/mmm", "property": "orbital make-up of the electronic states", "method": {"name": "r²SCAN, with Löwdin's projections of the states", "program": "our DFT code", "known_error": "In our tests on 61 crystals, our DFT code and VASP agreed within 0.05 eV on a centre and 1 point on a share nine times in ten, but another choice of orbitals often changes a share by 10 to 60% of itself, and typically moves a centre by 0.1 eV, or by 0.3 for an early metal's d and 0.7 for a metal's p."}, "notes": ["Our DFT code projects the states on free atoms' orbitals, made orthogonal by Löwdin's method, and our own script averages over energy, so counts and shares are approximate.", "A shell's centre is the mean energy of the middle 80% of its filled states, over all its element's atoms, and its marks are the means around their 10% and 90% points. Its count includes its share of the bonds, so a formally empty shell has one too.", "Energies are from the Fermi level, and states are counted down to −12 eV, or −17 for Ta 5d and Nb 4d. A shell may have gaps between its marks, so its centre is a mean and needn't be a level. Weight in a distant band can pull a mark far out, and the centre too.", "Densities of states are of both spins, and are converged to about 5%, except beside narrow peaks and in dips. Those at the Fermi level are averaged over about 0.1 eV, so beside a steep edge they take in its tail.", "The rest of the states lies in shells that aren't named, such as most elements' outer s, or in no orbital, as between the atoms. Most metals' empty p shells aren't projected on, so their neighbours' counts and shares take in part of that weight.", "These states are calculated without spin–orbit coupling, which would split Ta 5d."], "structure": {"cell": {"a": 3.046, "c": 9.148}, "sites": [["Ta", "2g", 0, 0, 0.3335], ["Nb", "1a", 0, 0, 0], ["Mn", "1d", 0.5, 0.5, 0.5], ["Mn", "2h", 0.5, 0.5, 0.1671]], "relaxed_in": "r²SCAN", "starting_structure": "a calculated one from the Alexandria database"}, "values": {"filled_shells": {"Ta 5d": {"electrons_per_atom": 4.0, "centre_eV": -2.84, "lower_mark_eV": -4.6, "upper_mark_eV": -1.3}, "Nb 4d": {"electrons_per_atom": 4.3, "centre_eV": -2.77, "lower_mark_eV": -4.4, "upper_mark_eV": -1.2}, "Mn 3d": {"electrons_per_atom": 6.0, "centre_eV": -1.9, "lower_mark_eV": -3.7, "upper_mark_eV": -0.8}}, "states_at_the_fermi_level_per_eV_per_atom": 0.25, "mean_states_per_eV_per_atom_in_ranges_from_the_fermi_level": {"−1.5 to 0 eV": 1.14, "−0.3 to 0 eV": 0.26, "0 to 0.3 eV": 0.24, "0 to 1.5 eV": 1.08}, "shares_at_the_fermi_level_percent": {"Mn 3d": 47, "Ta 5d": 17, "Nb 4d": 11, "the rest": 24}, "states_at_the_fermi_level_per_eV_per_atom_of_its_element": {"Ta 5d": 0.13, "Nb 4d": 0.17, "Mn 3d": 0.23}}, "ground_state": {"method": "r²SCAN", "program": "our DFT code", "energy_above_hull_meV_per_atom": 17, "magnetic_order": "none"}, "notes_on_the_results": {"notes": ["Within 1.5 eV of the Fermi level the density of states, per eV and atom and averaged over about 0.1 eV, is highest (2.73) at +1.20 eV. Within 1.5 eV of the Fermi level it is lowest (0.23) at +0.15 eV."]}, "run_times": {"this_property": ["Our DFT code, r²SCAN single point with density of states (6 atoms, 576 k-points, 3,388-point k-mesh for the density of states): 37 s on 4 vCPUs (AMD EPYC)."]}}